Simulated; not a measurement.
{"formula": "In5Se", "space_group": "P4/mmm", "property": "electric field gradients and quadrupole couplings", "method": {"name": "r²SCAN", "program": "dft", "known_error": "In our tests on 74 crystals, 83 quadrupole couplings of various elements lay typically 10% from the measured ones, and within 25% four times in five, though small ones can be far off."}, "notes": ["Spin–orbit coupling is left out, which can move the gradients at and beside In. In our tests it moved some heavy elements' by next to nothing, and Bi's in Bi₂Se₃ by over half."], "caution": "Some of these results are doubtful; see the notes after them.", "values": {"sites": null}, "structure": {"cell": {"a": 3.553, "c": 12.467}, "sites": [["In", "1a", 0, 0, 0], ["In", "2g", 0, 0, 0.3594], ["In", "2h", 0.5, 0.5, 0.1706], ["Se", "1d", 0.5, 0.5, 0.5]], "relaxed_in": "r²SCAN", "starting_structure": "a calculated one from the Alexandria database"}, "ground_state": {"method": "r²SCAN", "program": "dft", "energy_above_hull_meV_per_atom": 129, "magnetic_order": "none"}, "notes_on_the_results": {"notes": ["The gradients are for atoms at rest. Vzz is the tensor's principal value of largest size, in 10²¹ V/m², and η its asymmetry. C_Q is the size of eQVzz/h, for ¹¹⁵In, which has spin 9/2 and Q = +772 mb (Stone, IAEA, INDC(NDS)-0833, 2021). A site's number counts its element's sites in the structure's order. None is given as a value, since a gradient at In didn't settle.", "At In1, Vzz = −4.38 along c and η = 0, so ¹¹⁵In has C_Q = 81.8 MHz and its highest NQR line at 13.6 MHz.", "At In2, Vzz = −2.55 along c and η = 0, so ¹¹⁵In has C_Q = 47.7 MHz and its highest NQR line at 7.95 MHz.", "The gradient at In3 didn't settle, since its Vzz of about +0.14 changes by 0.22 on a coarser mesh of k-points.", "By Löwdin's projections, In1's p orbital along the axis of Vzz holds 0.61 electrons, and the two across it 0.56 each on average; In2's p orbital along the axis of Vzz holds 0.49 electrons, and the two across it 0.46 each on average. These counts move charge from anions to cations, so they compare only between sites with like neighbours, and to about 0.03 electron. In our tests an imbalance of under 0.2 electron followed the gradient poorly.", "Vzz at other sites: Se +6.57.", "At another element's site that isn't called unsure, a coarser mesh of k-points may change the gradient by up to a quarter, or by 0.04 × 10²¹ V/m² where it is small."]}, "run_times": {"this_property": ["r²SCAN single point with electric field gradients (6 atoms, 2,560 k-points): 13 s on 16 vCPUs (AMD EPYC).", "r²SCAN single point with electric field gradients (6 atoms, 1,176 k-points): 18 s on 4 vCPUs (AMD EPYC).", "r²SCAN single point (6 atoms, 588 k-points): 16 s on 4 vCPUs (AMD EPYC).", "Together these used 5.7 vCPU-minutes."]}}